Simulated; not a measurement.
{"formula": "ScNbFe2", "space_group": "P4/mmm", "property": "electric field gradients and quadrupole couplings", "method": {"name": "r²SCAN", "program": "dft", "known_error": "In our tests on 74 crystals, none a known magnet or with a U, 83 quadrupole couplings lay typically 10% from the measured ones, but small ones can be far off, and in four salts with nearly degenerate d orbitals Fe's Mössbauer splittings were mostly 1.6 to 3 times too large."}, "notes": ["The gradients are for atoms at rest. Vzz is the tensor's principal value of largest size. A coupling is the size of eQVzz/h, for the isotope's tabulated quadrupole moment Q (Stone, IAEA, INDC(NDS)-0833, 2021).", "The gradients are those of the magnetic state, whose order, uneven filling of the orbitals or slight distortion can give a site a gradient or an asymmetry that the structure's symmetry forbids. Where it makes a site's atoms differ, the largest is given. An NQR line leaves out the hyperfine field of that order, which would split it.", "The remaining notes are on the crystal's structure and ground state.", "r²SCAN puts the magnetic metals Cr, Fe and Co too low in energy beside many of their compounds, so one that has been made can seem unstable, most of all where that element is among its competing phases.", "r²SCAN can give a metal moments that are too large, or that the real one lacks, and can choose the wrong order."], "caution": "Some of these results are doubtful; see the notes after them.", "values": {"sites": {"Sc": {"Vzz_1e21_V_per_m2": -1.0, "asymmetry": 0.0, "isotope": "45Sc", "quadrupole_coupling_size_MHz": 5.3, "highest_NQR_line_MHz": 1.14}, "Nb": {"Vzz_1e21_V_per_m2": 4.49, "asymmetry": 0.0, "Vzz_axis": "along c", "isotope": "93Nb", "quadrupole_coupling_size_MHz": 34.7, "highest_NQR_line_MHz": 5.79}, "Fe": {"Vzz_1e21_V_per_m2": -0.8, "asymmetry": 0.0}}}, "structure": {"cell": {"a": 3.098, "c": 6.208}, "sites": [["Sc", "1a", 0, 0, 0], ["Nb", "1b", 0, 0, 0.5], ["Fe", "2h", 0.5, 0.5, 0.2717]], "relaxed_in": "r²SCAN", "starting_structure": "a calculated one from the Alexandria database"}, "ground_state": {"method": "r²SCAN", "program": "dft", "energy_above_hull_meV_per_atom": 160, "magnetic_order": "antiferromagnetic"}, "notes_on_the_results": {"notes": ["By Löwdin's projections, Nb's d orbitals hold 4.45 electrons, and dxy + dx²−y² − (dxz + dyz)/2 − dz² is +0.02, with z along the axis of Vzz. These counts move charge from anions to cations, so they compare only between sites with like neighbours, and to about 0.03 electron. A positive imbalance makes Vzz more positive, but uneven p orbitals, which aren't counted, often outweigh it.", "At Sc and Fe, a coarser mesh of k-points may change the gradient by up to a quarter, or by 0.04 × 10²¹ V/m² where it is small."]}, "run_times": {"this_property": ["r²SCAN single point with electric field gradients, 2 runs (4 atoms, spin-polarised): 53 s (6,498 k-points) and 2.0 min (16,848 k-points) on 16 vCPUs (AMD EPYC).", "r²SCAN single point (4 atoms, 3,388 k-points, spin-polarised): 2.0 min on 4 vCPUs (AMD EPYC).", "Together these used 54 vCPU-minutes."]}}